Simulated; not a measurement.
{"formula": "YScAg2Sn2", "space_group": "P3m1", "property": "surface energy and work function", "of": {"face": "(1 0 -1 0)", "terminations": ["AgSn, with YSc at 1.34 Å beneath it as cut", "AgSn, with YSc at 1.34 Å beneath it as cut"]}, "method": {"name": "r²SCAN on a slab", "program": "dft", "known_error": "In our r²SCAN tests, work functions were 0.2 eV too low on average and up to 0.7 (37 faces of 16 crystals), and five elements' mean surface energies within 21% of measurement; compounds' are untested."}, "notes": ["The surface stress is rough: in our test on one face of a metal, it went from 0.8 to 1.9 N/m with the mesh and the thickness.", "The slab's two sides end in the same planes, but their atoms may lie differently, so its energy and stress are their means, and any pair of numbers has one for each.", "The slab is bare and stoichiometric. A learned potential (PET-OMat) chose its cut and starting positions, from which r²SCAN relaxed it, with its middle held. A reconstruction may have been missed, and no other thickness was tried.", "The values leave out spin–orbit coupling."], "structure": {"cell": {"a": 4.644, "c": 7.275}, "sites": [["Y", "1a", 0, 0, 0], ["Sc", "1a", 0, 0, 0.4987], ["Ag", "1b", "1/3", "2/3", 0.3241], ["Ag", "1c", "2/3", "1/3", 0.8088], ["Sn", "1b", "1/3", "2/3", 0.7123], ["Sn", "1c", "2/3", "1/3", 0.2271]], "relaxed_in": "r²SCAN", "starting_structure": "a calculated one from the Open Quantum Materials Database", "slab": {"atoms": 24, "thickness_A": 16.1, "surface_cell": {"a": 4.64, "b": 7.27, "gamma": 90.0}}}, "values": {"mean_surface_energy_J_per_m2": 1.36, "work_function_eV": [4.5, 4.6], "mean_tensile_surface_stress_averaged_over_directions_N_per_m": 1.7, "outer_atoms_move_out_from_slab_middle_A": [{"Ag": 0.08, "Sn": 0.04}, {"Ag": -0.08, "Sn": 0.07}]}, "ground_state": {"method": "r²SCAN", "program": "dft", "energy_above_hull_meV_per_atom": 4, "magnetic_order": "none"}, "notes_on_the_results": {"notes": ["The cut breaks 11.8 Ag–Sn (2.77 Å), 5.9 Sc–Ag (2.97 to 3.50 Å), 5.9 Sc–Sn (3.10 to 3.33 Å), 5.9 Y–Ag (3.02 to 3.57 Å) and 5.9 Y–Sn (3.15 to 3.40 Å) bonds per nm², for the two new faces together.", "Another cut of this face gives 1.4 J/m², as the mean of its two sides."]}, "run_times": {"this_property": ["The learned potential PET-OMat, first guess at the structure, which DFT may not use (6 atoms): 8 s on 4 vCPUs (Intel Xeon).", "The learned potential PET-OMat, screening and relaxations of candidate slabs, 3 runs (at most 112 atoms): from 37 s (1 face) to 2.9 min (12 faces) on 16 vCPUs (AMD EPYC), summing to 4.7 min.", "r²SCAN relaxation in a fixed cell, 6 runs (cell with vacuum): from 14 s (12 atoms, 64 k-points, 5 steps) to 6.5 min (60 atoms, 16 k-points, 7 steps) on 16 vCPUs, summing to 12 min.", "r²SCAN single point, 7 runs: from 36 s (24 atoms, 96 k-points, cell with vacuum) to 2.4 min (24 atoms, 84 k-points, cell with vacuum) on 16 vCPUs, summing to 9.2 min.", "r²SCAN single point, 4 runs: from 21 s (6 atoms, 1,296 k-points) to 1.7 min (6 atoms, 1,632 k-points) on 4 vCPUs (AMD EPYC), summing to 4.2 min.", "Together these used 7.2 vCPU-hours.", "These runs were for 6 cuts of its faces together."]}}